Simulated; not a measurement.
{"formula": "Ga4SnS7", "space_group": "Pc", "property": "point defect", "of": {"defect": "interstitial H"}, "method": {"name": "r²SCAN supercell at one k-point, searched from several starting structures in PBEsol, corrected for its size, and set against HSE06's band edges", "program": "VASP 6.6.1, with our DFT code for the band edges and the permittivity, and pydefect 0.10.1 for the correction", "known_error": "Hydrogen's levels were 0.07 eV from measured ones on average in eight semiconductors, though in wide gaps it came out deep where a shallow state is also seen; formation energies were 0.5 eV off for Schottky and Frenkel pairs, nearly all in halides, and a like calculation of neutral oxygen vacancies was 0.8 eV off."}, "notes": ["Charges from +1 to −1 were calculated, in a supercell of 48 atoms whose images lie 9.7 Å apart. There, at one mean-value k-point, away from Γ, VASP relaxed twelve defect structures with PBEsol, and then, with r²SCAN, the best at each charge that the defect held. A relaxation stops, often at its first step in the second functional, once it is predicted to gain under 4 meV more in the first or 8 meV in the second, and that gain is counted. One that runs out of steps may have up to 50 meV left. The size correction (after Kumagai and Oba) uses a static permittivity of 8 to 21 by axis.", "Only its likeliest places were calculated, so a lower one may have been missed. Only the nearest neighbours are listed, so longer bonds may be left out. HSE06 often makes so wide a gap too narrow, by a few tenths of an eV or, in the widest, by over 2 eV, so levels may lie further from one edge or both than is given, and one just inside the true gap may be missed. The edges' error also passes into the formation energies of charged states, and of those with a shallow or localised carrier.", "The remaining notes are on the crystal's structure and ground state.", "The gap in r²SCAN is typically 20 to 30% too narrow, by our tests."], "values": {"host_band_gap_eV": 3.24, "stable_charges": [1, -1], "transition_levels": [{"charges": "+1/-1", "above_valence_band_eV": 1.99, "below_conduction_band_eV": 1.26}], "formation_energy_with_fermi_level_at_valence_band_top_eV": {"+1": -0.31, "-1": 3.66}, "formation_energy_with_fermi_level_in_mid_gap_eV": 1.31, "growth_for_these_energies": {"favours_the_defect": "most", "chemical_potentials_from_elements_at_0_K_eV": {"H": -0.71}, "in_equilibrium_with": ["H₂ gas at 1000 K and 1 bar"]}}, "structure": {"cell": {"a": 7.31, "b": 6.42, "c": 12.515, "beta": 106.36}, "sites": [["Ga", "2a", 0, 0.0605, 0], ["Ga", "2a", 0.2491, 0.4251, 0.508], ["Ga", "2a", 0.3703, 0.2469, 0.2424], ["Ga", "2a", 0.5044, 0.0726, 0.0022], ["Sn", "2a", 0.8489, 0.3677, 0.1984], ["S", "2a", 0.0916, 0.0642, 0.1915], ["S", "2a", 0.2163, 0.2435, 0.9294], ["S", "2a", 0.3629, 0.4198, 0.6924], ["S", "2a", 0.4771, 0.2628, 0.4367], ["S", "2a", 0.6029, 0.0608, 0.1935], ["S", "2a", 0.7325, 0.2586, 0.9565], ["S", "2a", 0.9626, 0.2702, 0.4358]], "relaxed_in": "r²SCAN", "starting_structure": "a measured one from the Crystallography Open Database"}, "ground_state": {"method": "r²SCAN", "program": "our DFT code", "energy_above_hull_meV_per_atom": 0, "magnetic_order": "none"}, "notes_on_the_results": {"notes": ["Aligned by the mean electrostatic potential, HSE06's valence-band top lies 0.30 eV below r²SCAN's, and its conduction-band bottom 0.25 eV above r²SCAN's, whose gap is 2.69 eV with the supercell's settings. These values leave out spin–orbit coupling, which hardly changes the ground state's gap. Unless it is said below, a deep level stays put while those edges move, so its depth changes by that edge's shift.", "The level (+1/−1) takes more than one electron at once (negative U), and there the charge 0 lies 0.42 eV higher with its electron self-trapped (and its self-interaction taken out).", "At a charge of +1, it has 1 S at 1.35 Å. At a charge of −1, it has 1 Ga at 1.65 Å and 1 Sn at 2.00 Å.", "The following capture's numbers are only for information, and aren't settled, since one of its two states is never stable. At a charge of 0 the defect can capture a hole from the valence-band top, which frees 2.41 eV. The atoms then move, by 5.5 amu^½ Å in mass-weighted distance, and give 1.43 eV to phonons, so the emission peaks at 0.98 eV. Of that relaxation, 0.18 eV is the correction for the cell's size, mostly for the ions' polarisation beyond it. The motion and its forces are only those within the cell. By the forces that set off that motion, the phonons' mean energy is 100 meV, and so the Huang–Rhys factor is 14. That makes the band 0.89 eV wide at half its height in the cold, and 0.91 eV at 300 K. The two states' parabolas cross 0.17 eV up, which is the classical barrier to capture without light. Any error in HSE06's gap passes into these energies. This capture is at the level (+1/0), 2.41 eV above the valence-band top and 0.83 eV below the conduction-band bottom. That isn't among the levels above, since the state at a charge of 0 misses being stable by 0.42 eV where it comes nearest. In that state the electron traps itself. 36% of its orbital is on one Sn, with 37% in all on two S and 12% on one H nearby. The Sn's 4 bonds to S, of 2.60 to 3.03 Å, change by between −0.23 and +0.37 Å. The Sn moves 0.44 Å relative to those neighbours. Another bond of 1.35 Å, between one H and one S, lengthens by 0.34 Å. Farther out, one H at 3.07 Å moves most, by 0.86 Å inwards.", "With the Fermi level at the valence-band top, the formation energy is 2.10 eV at a charge of 0. By these runs that charge is never stable.", "H₂ is taken as no richer than at 1000 K and 1 bar, and all else is at 0 K. Steam and hydrogen's other gaseous compounds are counted only as solids at 0 K, so in a crystal that hydrogen reduces easily the true formation energy is higher. With the Fermi level less than 0.31 eV above the valence-band top its energy is below zero, so it would form until it had pushed the Fermi level back."]}, "run_times": {"this_property": ["Our DFT code, r²SCAN single point (24 atoms, 24 k-points): 23 s on 4 vCPUs (AMD EPYC).", "Our DFT code, HSE06 single point with band energies (24 atoms, 24 k-points, bands at 2 k-points): 3.1 min on 32 vCPUs (AMD EPYC).", "Our DFT code, r²SCAN single point with band energies (24 atoms, 36 k-points, bands at 4 k-points): 13 s on 16 vCPUs (AMD EPYC).", "Our DFT code, r²SCAN DFPT Γ-point phonons, permittivity and Born charges with their ground state (24 atoms, 36 k-points, further k-points of its own for the field's response): 2.8 min on 16 vCPUs (AMD EPYC).", "pydefect, finite-size charge corrections, 20 runs: 2 to 3 s each on 4 vCPUs, summing to 54 s.", "Its runs, timed or not, include those on the perfect crystal, and any on an element, but not those behind its hull of competing phases."]}}